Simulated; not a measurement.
{"formula": "Ca8Ag2In", "space_group": "Cm", "property": "orbital make-up of the electronic states", "method": {"name": "r²SCAN, with Löwdin's projections of the states", "program": "our DFT code", "known_error": "In our tests on 61 crystals, our DFT code and VASP agreed within 0.05 eV on a centre and 1 point on a share nine times in ten, but another choice of orbitals often changes a share by 10 to 60% of itself, and typically moves a centre by 0.1 eV, or by 0.3 for an early metal's d and 0.7 for a metal's p."}, "notes": ["Our DFT code projects the states on free atoms' orbitals, made orthogonal by Löwdin's method, and our own script averages over energy, so counts and shares are approximate.", "A shell's centre is the mean energy of the middle 80% of its filled states, over all its element's atoms, and its marks are the means around their 10% and 90% points. Its count includes its share of the bonds, so a formally empty shell has one too.", "Energies are from the Fermi level, and states are counted down to −12 eV, or −17 for In 5s and In 5p. A shell may have gaps between its marks, so its centre is a mean and needn't be a level. Weight in a distant band can pull a mark far out, and the centre too.", "Densities of states are of both spins, and are converged to about 5%, except beside narrow peaks and in dips. Those at the Fermi level are averaged over about 0.1 eV, so beside a steep edge they take in its tail.", "The rest of the states lies in shells that aren't named, such as most elements' outer s, or in no orbital, as between the atoms. Most metals' empty p shells aren't projected on, so their neighbours' counts and shares take in part of that weight.", "The empty d shell of Ca is projected on for the shares, and not for the counts.", "The d shell of Ca is wide enough to take in part of the neighbours' states, so its weight at the Fermi level can be too high.", "These states are calculated without spin–orbit coupling, which would split In 5p."], "values": {"filled_shells": {"Ag 4d": {"electrons_per_atom": 9.9, "centre_eV": -4.84, "lower_mark_eV": -4.9, "upper_mark_eV": -4.8}, "In 5s": {"electrons_per_atom": 1.7, "centre_eV": -5.28, "lower_mark_eV": -5.9, "upper_mark_eV": -2.3}, "In 5p": {"electrons_per_atom": 3.9, "centre_eV": -1.22, "lower_mark_eV": -2.3, "upper_mark_eV": -0.3}}, "states_at_the_fermi_level_per_eV_per_atom": 0.85, "mean_states_per_eV_per_atom_in_ranges_from_the_fermi_level": {"−1.5 to 0 eV": 0.59, "−0.3 to 0 eV": 0.85, "0 to 0.3 eV": 0.84, "0 to 1.5 eV": 0.88}, "shares_at_the_fermi_level_percent": {"Ca 3d": 60, "In 5p": 7, "Ag 4d": 1, "the rest": 31}, "states_at_the_fermi_level_per_eV_per_atom_of_its_element": {"Ca 3d": 0.7, "Ag 4d": 0.026, "In 5s": 0.015, "In 5p": 0.68}}, "structure": {"cell": {"a": 19.027, "b": 5.329, "c": 7.467, "beta": 107.08}, "sites": [["Ca", "2a", 0, 0, 0], ["Ca", "2a", 0.0577, 0, 0.5784], ["Ca", "2a", 0.2336, 0, 0.0762], ["Ca", "2a", 0.3681, 0, 0.812], ["Ca", "2a", 0.4345, 0, 0.3306], ["Ca", "2a", 0.6252, 0, 0.2268], ["Ca", "2a", 0.6968, 0, 0.7416], ["Ca", "2a", 0.8235, 0, 0.4552], ["Ag", "2a", 0.5322, 0, 0.7872], ["Ag", "2a", 0.8469, 0, 0.0659], ["In", "2a", 0.2136, 0, 0.4851]], "relaxed_in": "r²SCAN", "starting_structure": "a calculated one from the Alexandria database"}, "ground_state": {"method": "r²SCAN", "program": "our DFT code", "energy_above_hull_meV_per_atom": 45, "magnetic_order": "none"}, "notes_on_the_results": {"notes": ["Within 1.5 eV of the Fermi level the density of states, per eV and atom and averaged over about 0.1 eV, is highest (1.43) at +1.45 eV. Within 1.5 eV of the Fermi level it is lowest (0.35) at −1.30 eV."]}, "run_times": {"this_property": ["Our DFT code, r²SCAN single point with density of states, 2 runs (11 atoms, 245 k-points, 1,521-point k-mesh for the density of states): 2.6 to 2.8 min each on 16 vCPUs (AMD EPYC).", "Of these, the runs added for the analysis of the shells (methods run: r²SCAN) used 44 vCPU-minutes.", "Of these, the runs added for the analysis of the Fermi level (methods run: r²SCAN) used 41 vCPU-minutes.", "A calculation may also rest on runs that weren't added for it."]}}